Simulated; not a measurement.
{"formula": "Sr2CuGaO3S", "space_group": "P4/nmm", "property": "point defect", "of": {"defect": "O on S's site"}, "method": {"name": "r²SCAN supercell at one k-point, searched from several starting structures in PBEsol, corrected for its size, and set against HSE06's band edges", "program": "VASP 6.6.1, with our DFT code for the band edges and the permittivity, and pydefect 0.10.1 for the correction"}, "notes": ["Charges from +2 to −2 were calculated, in a supercell of 128 atoms whose images lie 10.9 Å apart. There, at one mean-value k-point, away from Γ, VASP relaxed 17 defect structures with PBEsol, and then, with r²SCAN, the best at each charge that the defect held. A relaxation stops, often at its first step in the second functional, once it is predicted to gain under 4 meV more in the first or 8 meV in the second, and that gain is counted. One that runs out of steps may have up to 50 meV left. The size correction (after Kumagai and Oba) uses a static permittivity of 13.2 to 16.0 by axis.", "An electron that might trap itself beside it wasn't sought. Only the nearest neighbours are listed, so longer bonds may be left out.", "The remaining notes are on the crystal's structure and ground state.", "r²SCAN puts Cu's and Ag's filled d levels too high, so such a compound's gap is typically 0.8 to 1.5 eV too narrow, and can close."], "structure": {"origin_choice": 2, "cell": {"a": 3.858, "c": 15.749}, "sites": [["Sr", "2c", 0.25, 0.25, 0.1843], ["Sr", "2c", 0.25, 0.25, 0.4133], ["Cu", "2a", 0.75, 0.25, 0], ["Ga", "2c", 0.25, 0.25, 0.6884], ["O", "2c", 0.25, 0.25, 0.5693], ["O", "4f", 0.75, 0.25, 0.2884], ["S", "2c", 0.25, 0.25, 0.9099]], "relaxed_in": "r²SCAN", "starting_structure": "a calculated one from the Materials Project"}, "values": {"host_band_gap_eV": 2.06, "stable_charges": [0, -2], "transition_levels": [{"charges": "0/-2", "above_valence_band_eV": 1.48, "below_conduction_band_eV": 0.58}], "formation_energy_with_fermi_level_at_valence_band_top_eV": {"0": 1.1, "-1": 2.74, "-2": 4.06}, "formation_energy_with_fermi_level_in_mid_gap_eV": 1.1, "growth_for_these_energies": {"favours_the_defect": "most", "chemical_potentials_from_elements_at_0_K_eV": {"O": -2.4, "S": -1.38}, "in_equilibrium_with": ["the phases into which the crystal would decompose, in its place", "solid SrS from the Materials Project", "solid Sr₂Ga₂O₅ from the Materials Project", "solid Sr₄Ga₂O₇ (structure by analogy)"]}, "opposite_growth": {"chemical_potentials_from_elements_at_0_K_eV": {"O": -2.4, "S": -1.36}, "in_equilibrium_with": ["the phases into which the crystal would decompose, in its place", "solid SrS from the Materials Project", "solid Sr₂Ga₂O₅ from the Materials Project", "solid Sr₃Ga₄O₉ from the Materials Project"], "adds_to_formation_energy_eV": 0.02}, "capture_of_a_carrier": {"charge_before": -2, "captures": "hole", "zero_phonon_line_eV": 1.32, "relaxation_energy_eV": 0.51, "mean_phonon_energy_meV": 37, "huang_rhys_factor": null, "classical_barrier_to_nonradiative_capture_eV": 0.32, "emission_peak_if_radiative_eV": 0.81, "emission_width_at_300_K_eV": 0.41}}, "ground_state": {"method": "r²SCAN", "program": "our DFT code", "energy_above_hull_meV_per_atom": 15, "magnetic_order": "none"}, "notes_on_the_results": {"notes": ["Aligned by the mean electrostatic potential, HSE06's valence-band top lies 0.69 eV below r²SCAN's, and its conduction-band bottom 0.18 eV above r²SCAN's, whose gap is 1.19 eV with the supercell's settings. Unless it is said below, a deep level stays put while those edges move, so its depth changes by that edge's shift.", "The level (0/−2) takes more than one electron at once (negative U), and there the charge −1 lies 0.17 eV higher.", "At a charge of 0, it has 3 Cu at 2.00 to 2.87 Å and 4 Sr at 2.80 to 2.92 Å, where S had 4 Cu at 2.39 Å and 4 Sr at 3.11 Å (of which 1 Cu is now 2.97 Å away), and lies 0.4 Å off the site, and 2 Cu atoms have moved 0.6 to 0.7 Å towards the defect's site. At a charge of −2, it has 1 Ga at 1.90 Å and 4 Sr at 2.56 Å, where S had 4 Cu at 2.39 Å and 4 Sr at 3.11 Å (of which 4 Cu are now 3.30 to 3.52 Å away), and lies 1.5 Å off the site.", "These energies put the crystal 15 meV per atom above its competing phases of other formulas, which is within the functional's error, so it is taken as level with them, which narrows the chemical potentials' range or fixes them.", "At a charge of −2 the defect can capture a hole from the valence-band top, which frees 1.32 eV. The atoms then move, by 6.2 amu^½ Å in mass-weighted distance, and give 0.51 eV to phonons, so the emission peaks at 0.81 eV. Of that relaxation, 0.19 eV is the correction for the cell's size, mostly for the ions' polarisation beyond it. The motion and its forces are only those within the cell. By the forces that set off that motion, the phonons' mean energy is 37 meV, and so the Huang–Rhys factor is 14. That makes the band 0.32 eV wide at half its height in the cold, and 0.41 eV at 300 K. The two states' parabolas cross 0.32 eV up, which is the classical barrier to capture without light. Any error in HSE06's gap passes into these energies. This capture is at the level (−1/−2), 1.32 eV above the valence-band top and 0.74 eV below the conduction-band bottom. That isn't among the levels above, since the state at a charge of −1 misses being stable by 0.17 eV where it comes nearest. In that state, with one unpaired electron, it has 1 Ga at 1.95 Å and 4 Sr at 2.58 Å, where S had 4 Cu at 2.39 Å and 4 Sr at 3.11 Å (of which 4 Cu are now 3.41 Å away), and lies 1.4 Å off the site. Stiff modes rule the phonons' mean energy, and far softer ones the atoms' motion, so that Huang–Rhys factor can't be trusted. In our tests in GaN, this method's emission peaks were 0.15 to 0.9 eV too low.", "O₂ is taken as no richer than at 1000 K and 1 bar, and all else is at 0 K. With the Fermi level less than 0.03 eV below the conduction-band bottom its energy is below zero, so it would form until it had pushed the Fermi level back."], "on_the_method": {"known_error": "This sort of defect wasn't checked systematically, but donors' levels deeper than 0.1 eV were 0.4 eV from measured ones on average, and anion vacancies' 0.6 eV; formation energies were 0.5 eV off for Schottky and Frenkel pairs, nearly all in halides, and a like calculation of neutral oxygen vacancies was 0.8 eV off."}}, "run_times": {"this_property": ["Our DFT code, r²SCAN single point (16 atoms, 36 k-points): 10 s on 4 vCPUs (AMD EPYC).", "Our DFT code, HSE06 single point (16 atoms, 98 k-points): 77 s on 16 vCPUs (AMD EPYC).", "Our DFT code, r²SCAN single point with band energies (16 atoms, 98 k-points, bands at 4 k-points): 14 s on 4 vCPUs (AMD EPYC).", "Our DFT code, r²SCAN DFPT Γ-point phonons, permittivity and Born charges with their ground state (16 atoms, 98 k-points, further k-points of its own for the field's response): 64 s on 16 vCPUs (AMD EPYC).", "pydefect, finite-size charge corrections, 17 runs: 2 to 3 s each on 4 vCPUs, summing to 43 s.", "Its runs, timed or not, include those on the perfect crystal, and any on an element, but not those behind its hull of competing phases."]}}